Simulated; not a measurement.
{"formula": "BaSr2As4", "space_group": "Fdd2", "property": "refractive index and optical absorption", "method": {"name": "r²SCAN+rVV10 by independent particles, moved to HSE06's gap, without excitons, local fields, phonons or spin–orbit coupling", "program": "dft", "known_error": "In our tests on 54 crystals with direct gaps over 1.2 eV, it missed the refractive index measured below the gap by 3% on average, while Abbe numbers were about a quarter too high, and absorption near the edge was often only half the measured."}, "notes": ["Local fields, which are strong in a molecule or a molecular ion, would lower the index most along its bonds, and can halve the birefringence.", "The onsets share the error of HSE06's gap. In our tests on 150 semiconductors to which it gave 1 to 4 eV, HSE06 missed the measured gap by 0.3 eV on average, and was up to about 1 eV too narrow in ionic ones."], "caution": "The crystal's structure or ground state is in some doubt; see the notes after the results.", "values": {"refractive_index_at_long_wavelengths": 3.17, "electronic_permittivity": 10.0, "refractive_index_at_589_nm": 3.7, "refractive_index_at_589_nm_by_polarisation": {"along a": 4.48, "along b": 3.36, "along c": 3.19}, "birefringence_at_long_wavelengths": 0.627, "birefringence_at_589_nm": 1.287, "abbe_number": null, "onset_of_direct_absorption_at_1_per_μm_eV": 1.34, "onset_above_band_gap_eV": 0.2, "onset_of_direct_absorption_at_10_per_μm_eV": 1.73, "direct_absorption_at_589_nm_per_μm": 31, "efficiency_of_an_ideal_solar_cell_0.5_μm_thick_by_direct_absorption_percent": 26.9}, "structure": {"cell": {"a": 14.885, "b": 18.065, "c": 6.208}, "sites": [["Ba", "8a", 0, 0, 0], ["Sr", "16b", 0.0024, 0.166, 0.4804], ["As", "16b", 0.0819, 0.3278, 0.5015], ["As", "16b", 0.087, 0.4971, 1.0029]], "relaxed_in": "r²SCAN+rVV10", "starting_structure": "a calculated one, made by putting other elements into a structure from the Materials Project or the Crystallography Open Database and relaxing it with the learned potential PET-OMat"}, "ground_state": {"method": "r²SCAN+rVV10", "program": "dft", "energy_above_hull_meV_per_atom": 12, "magnetic_order": "none"}, "notes_on_the_results": {"notes": ["Every transition is moved up by 0.34 eV, which makes the least direct gap 1.31 eV, as in HSE06. The band gap in HSE06 is 1.13 eV, and without phonons nothing is absorbed between the two.", "The transition across r²SCAN+rVV10's least direct gap, at Γ, is weak: its Kane energy 2|p|²/m is 0.27 eV, as a mean over polarisations (0.00 along a, 0.80 along b and 0.00 along c). The first transition at that point whose mean Kane energy is 1 eV or more lies 1.21 eV higher.", "Some polarisation reaches 1 per μm at 1.31 eV, and at 1.54 eV all of them do, a spread of 0.24 eV. By axis, it is first reached at 1.36 eV along a, 1.31 eV along b and 1.54 eV along c.", "Up to 8 eV, the mean ε₂, smoothed, has peaks of 9.9 at 2.3 eV and 10 at 5.2 eV.", "Light of 589 nm lies above the direct gap, so the index there is the real part of a complex one, which we haven't tested and which can change fast with the wavelength. The mean index doesn't rise from 656 nm to 486, where it is 3.96 and 3.02, so it has no Abbe number.", "Sunlight (AM1.5G) offers 43.2 mA/cm² above the band gap of 1.13 eV, of which a film 500 nm thick on a mirror, with no reflection at its front, absorbs 34.9 by direct transitions. With only the radiative loss of a perfect absorber with that gap, a film's efficiency would be 26.9%.", "The remaining notes are on the crystal's structure and ground state.", "At its size, the gap in r²SCAN+rVV10 is typically 20 to 40% too narrow, by our tests, and can be under half the real one."]}, "run_times": {"this_property": ["HSE06 single point with band energies (14 atoms, 45 k-points, bands at 7 k-points): 84 s on 16 vCPUs (AMD EPYC).", "r²SCAN+rVV10 single point with independent-particle optics, 2 runs (14 atoms, 81 k-points): 1.9 min (1 k-point for the optics, 53 empty bands) and 23 min (104 empty bands) on 4 vCPUs (AMD EPYC).", "Together these used 2.0 vCPU-hours."]}}